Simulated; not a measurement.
{"material": "amorphous SiO₂/largely crystalline HfO₂ with an oxide layer of Ce, at 10.9×10¹⁴ cations/cm²", "family": "thinner and thicker dipole layers between amorphous silica and largely crystalline hafnia", "design": {"dopant": "Ce", "codopant": null, "share": 50, "cations": 12}, "added_cations_1e14_per_cm2": {"Ce": 10.88}, "method": "Learned potentials made this structure. NEP89 quenched the two films, and PET-MAD relaxed them, and then, with every mass set to 25 u, melted the middle of the stack at 5000 K, held it at 3200 K for 4.5 ps, cooled it to 1400 K in 9 ps and then to 100 K, and relaxed it. r²SCAN at 500 eV (PAW, Γ point, dipole correction) then relaxed it for up to 12 steps, towards 0.12 eV/Å. Atoms tagged 0 stayed where the potentials put them, and those tagged 2 moved as one body. The undoped stacks' and crystalline oxides' values were calculated beforehand in the DFT code, with the same PAW files. A threshold shift is the vacuum step of a blank, which is the same stack with a layer of HfO₂, less this stack's. The blank's layer has as many cations as this one. What HSE06 adds to the blank is taken from a blank with eight. No cell was tested for whether bonds still join the silica to the hafnia.", "check_against_measurements": "At this dose the method failed its check. With La, Al and Y, mean shifts from the blank were 0.37 V off, where predicting no shift gives 0.29, though the three came out in the measured order. From the stack with no layer, which wasn't the check's zero, they were 0.20 V off. The measured values were interpolated or scaled from other doses, and the other elements and quantities are unchecked at this one. No measured shift was compared for Ce.", "limits": "There is no silicon channel, gate metal or fixed charge, and the layer was put at the interface by hand. The potentials have no explicit long-range electrostatics. PET-MAD's energies favour large dipoles more than r²SCAN's do, so it probably exaggerates differences between layers. The slab's free faces can set its gap. The melt's height is fixed by an assumed volume for each oxide, which the added thickness mostly repeats.", "note": "This is one small glass. Its step scatters from glass to glass by 0.6 to 1.2 V, depending on the layer, so only the mean of many is a prediction. A state's shares are as the DFT code divides it among the atoms, and another division would give other shares.", "zero_of_the_shifts": "The blank only adds HfO₂ to HfO₂, which should shift nothing, yet its vacuum step lies 0.41 ± 0.05 V from that of the stack with no layer, for an unknown cause. So the zero of these shifts is unsure by about that much, and those from the blank were mostly more negative than the measured ones.", "threshold_shift_of_all_cells_V": {"mean": -0.742, "standard_error": 0.063, "cells": 125, "mean_from_the_stack_with_no_layer": -0.341}, "r2SCAN": {"vacuum_step_hafnia_less_silica_eV": -0.574, "slab_gap_eV": 1.611, "highest_filled_state_shares": {"Si": 0.0, "O": 0.95, "Hf": 0.05, "Ce": 0.0}, "lowest_empty_state_shares": {"Si": 0.0, "O": 0.03, "Hf": 0.0, "Ce": 0.97}, "threshold_shift_V": -1.654, "largest_force_left_eV_per_angstrom": 0.724, "dopants": {"Ce": {"effective_coordination_number": 5.32, "oxygen_bond_angstrom": 2.239, "share_of_its_oxygens_on_Si": 0.25, "share_of_its_oxygens_on_Hf": 0.36}}, "Si_O_Si_bridges": 44, "oxygens_on_one_Si": 8, "O_O_bonds": 0}, "structure_from_the_learned_potentials": {"cell_angstrom": [10.5, 10.5, 31.0], "elements": "Si O O O O O O Si O Si O O Si O Si Si O O O O O O O Si O Si Si Si O Si O O Si O Si O O O Si Si O O O O O O Si Si O O O O O O Si Si O O O O O Si Si O O O O Si O Si O Si O Hf Hf O Hf Hf Hf O O Hf Hf O O Hf Hf O Hf O O O O O O O Hf O Hf Hf O O O Hf O O O O O O Hf O O Hf O O O Hf O O O Hf O O O Hf O Hf O O O O O O O Hf Hf O Hf Hf O O O O Ce O Ce Ce Ce O O O O Ce Ce O O O O Ce O O O O O O O O O O Ce Ce Ce O Ce O O O O Ce", "tags": "000101010101000101100110101010011100000101101001111000110010110010111110122221212221221211212122211112212211221111111222222112211121212112212111111111111111111111111111111111111111", "positions_angstrom": [[4.192, 7.309, 6.333], [10.113, 2.678, 7.009], [5.676, 0.878, 5.211], [3.902, 5.01, 12.309], [7.445, 2.252, 6.717], [4.765, 2.523, 15.995], [2.158, 2.069, 6.488], [5.972, 9.593, 11.317], [2.629, 6.923, 6.106], [0.909, 2.079, 12.482], [1.363, 6.406, 8.434], [10.359, 5.414, 10.623], [7.486, 5.762, 8.668], [6.693, 7.176, 8.554], [5.198, 10.013, 6.03], [8.494, 0.248, 9.869], [8.448, 8.192, 6.467], [7.674, 5.338, 10.163], [1.998, 9.522, 11.34], [10.499, 6.681, 6.066], [5.989, 3.708, 5.343], [3.612, 2.936, 10.641], [10.421, 8.835, 12.756], [3.377, 1.341, 7.283], [0.214, 7.987, 10.182], [1.363, 6.176, 6.806], [6.754, 7.407, 13.603], [5.959, 2.256, 6.093], [4.577, 10.24, 11.897], [1.162, 3.162, 7.169], [6.44, 9.789, 7.051], [10.419, 6.046, 13.306], [0.858, 6.52, 9.959], [9.816, 10.359, 10.753], [8.837, 1.728, 7.314], [5.156, 6.067, 5.974], [8.263, 9.516, 8.87], [6.666, 4.734, 7.713], [5.213, 7.354, 9.171], [10.178, 4.952, 12.174], [4.788, 8.552, 5.427], [4.716, 2.716, 13.234], [4.675, 6.193, 10.135], [4.737, 2.256, 7.193], [7.171, 0.174, 10.894], [1.644, 3.34, 8.725], [6.424, 5.077, 6.119], [3.28, 9.245, 12.329], [3.034, 9.564, 13.861], [2.224, 1.732, 13.288], [8.592, 4.365, 12.309], [8.926, 6.031, 7.984], [8.643, 1.626, 8.921], [3.774, 10.405, 6.699], [4.512, 3.534, 11.888], [7.201, 4.931, 11.627], [4.245, 7.67, 7.931], [7.83, 5.786, 5.619], [5.467, 8.69, 10.086], [1.404, 4.589, 6.483], [9.472, 2.07, 20.098], [0.395, 9.189, 11.253], [8.938, 6.659, 6.474], [8.978, 0.225, 6.702], [0.549, 3.674, 12.596], [2.813, 1.052, 8.781], [9.368, 4.599, 20.055], [2.345, 2.289, 9.805], [1.218, 1.841, 10.871], [3.649, 6.318, 11.411], [6.068, 3.818, 11.426], [8.029, 9.513, 7.259], [1.952, 7.591, 16.07], [9.475, 1.596, 25.362], [4.227, 9.429, 24.261], [0.728, 7.99, 25.786], [5.976, 1.594, 25.363], [0.683, 3.242, 20.398], [9.475, 6.845, 25.361], [4.234, 9.683, 22.079], [2.477, 8.313, 23.969], [7.725, 9.432, 24.264], [2.476, 6.842, 25.358], [4.212, 1.71, 21.816], [0.722, 5.55, 25.728], [0.726, 4.179, 24.26], [9.44, 5.895, 21.653], [7.721, 5.552, 25.735], [2.463, 0.618, 21.603], [7.695, 1.707, 21.888], [7.727, 2.744, 25.788], [0.699, 9.707, 22.079], [5.976, 3.065, 23.973], [0.729, 1.722, 21.871], [7.727, 7.994, 25.789], [4.225, 7.991, 25.787], [7.724, 4.182, 24.262], [5.969, 4.456, 20.328], [7.68, 8.405, 20.314], [5.957, 0.54, 21.624], [7.301, 4.236, 15.42], [2.476, 3.062, 23.967], [4.224, 2.741, 25.787], [4.224, 8.426, 20.334], [7.721, 0.303, 25.737], [9.464, 0.343, 23.777], [2.528, 4.592, 20.128], [9.461, 9.837, 20.061], [0.728, 2.741, 25.786], [2.471, 0.338, 23.776], [2.459, 5.864, 21.67], [5.968, 7.254, 20.054], [4.185, 6.999, 21.823], [4.23, 3.266, 20.446], [4.383, 3.286, 18.402], [5.913, 9.764, 20.041], [7.705, 9.674, 22.037], [0.726, 9.429, 24.26], [9.474, 8.317, 23.973], [5.971, 0.342, 23.777], [0.722, 0.3, 25.73], [4.226, 4.18, 24.26], [2.472, 5.588, 23.775], [5.116, 9.95, 16.294], [2.395, 2.108, 20.029], [5.976, 6.842, 25.362], [5.97, 5.591, 23.775], [5.954, 5.899, 21.67], [7.79, 4.453, 22.141], [3.804, 0.777, 18.212], [4.226, 0.3, 25.732], [0.86, 0.679, 17.851], [5.977, 8.316, 23.973], [6.001, 1.939, 20.045], [9.463, 5.592, 23.776], [7.694, 3.22, 20.462], [9.465, 0.647, 21.644], [9.475, 3.067, 23.973], [2.476, 1.593, 25.36], [0.702, 8.434, 20.416], [4.225, 5.549, 25.731], [0.765, 8.501, 18.304], [7.695, 6.98, 21.872], [4.169, 4.479, 22.156], [3.948, 1.021, 14.408], [10.341, 6.075, 16.705], [0.077, 7.427, 14.978], [9.166, 4.37, 17.563], [2.577, 9.728, 17.399], [0.686, 4.445, 22.067], [5.709, 5.978, 17.228], [9.861, 9.464, 15.527], [7.577, 3.344, 18.346], [9.526, 10.158, 17.764], [8.764, 10.016, 13.654], [10.045, 1.384, 13.085], [2.379, 7.187, 20.025], [6.738, 6.187, 12.51], [7.766, 8.537, 18.172], [5.951, 8.157, 16.973], [6.641, 8.779, 12.593], [2.943, 4.834, 16.636], [7.506, 1.01, 14.233], [5.672, 7.108, 14.75], [0.719, 6.974, 21.914], [2.162, 6.342, 10.87], [7.758, 0.756, 17.333], [3.858, 7.718, 12.176], [0.76, 3.81, 18.314], [2.506, 1.01, 15.938], [2.54, 2.586, 17.518], [5.862, 1.501, 17.784], [8.533, 2.924, 14.362], [9.75, 3.03, 15.94], [1.91, 6.267, 17.788], [8.159, 7.781, 14.32], [2.481, 9.733, 20.112], [4.008, 8.203, 18.203], [9.463, 7.309, 20.14], [5.128, 4.74, 15.803]]}, "structure_after_r2SCAN": {"cell_angstrom": [10.5, 10.5, 31.0], "elements": "Si O O O O O O Si O Si O O Si O Si Si O O O O O O O Si O Si Si Si O Si O O Si O Si O O O Si Si O O O O O O Si Si O O O O O O Si Si O O O O O Si Si O O O O Si O Si O Si O Hf Hf O Hf Hf Hf O O Hf Hf O O Hf Hf O Hf O O O O O O O Hf O Hf Hf O O O Hf O O O O O O Hf O O Hf O O O Hf O O O Hf O O O Hf O Hf O O O O O O O Hf Hf O Hf Hf O O O O Ce O Ce Ce Ce O O O O Ce Ce O O O O Ce O O O O O O O O O O Ce Ce Ce O Ce O O O O Ce", "tags": "000101010101000101100110101010011100000101101001111000110010110010111110122221212221221211212122211112212211221111111222222112211121212112212111111111111111111111111111111111111111", "positions_angstrom": [[4.192, 7.309, 6.333], [10.113, 2.678, 7.009], [5.676, 0.878, 5.211], [3.869, 4.984, 12.265], [7.445, 2.252, 6.717], [5.057, 2.583, 15.799], [2.158, 2.069, 6.488], [5.934, 9.64, 11.232], [2.629, 6.923, 6.106], [0.794, 2.139, 12.397], [1.363, 6.406, 8.434], [10.262, 5.414, 10.599], [7.486, 5.762, 8.668], [6.693, 7.176, 8.554], [5.198, 10.013, 6.03], [8.473, 0.261, 9.848], [8.448, 8.192, 6.467], [7.673, 5.404, 10.181], [2.007, 9.508, 11.224], [10.499, 6.681, 6.066], [5.989, 3.708, 5.343], [3.567, 2.924, 10.605], [10.462, 8.857, 12.693], [3.377, 1.341, 7.283], [0.18, 7.968, 10.129], [1.363, 6.176, 6.806], [6.725, 7.492, 13.498], [5.959, 2.256, 6.093], [4.55, 10.243, 11.864], [1.162, 3.162, 7.169], [6.44, 9.789, 7.051], [10.324, 6.078, 13.236], [0.806, 6.479, 9.95], [9.776, 10.331, 10.751], [8.837, 1.728, 7.314], [5.156, 6.067, 5.974], [8.263, 9.516, 8.87], [6.666, 4.734, 7.713], [5.213, 7.354, 9.171], [10.077, 4.931, 12.159], [4.788, 8.552, 5.427], [4.81, 2.664, 13.096], [4.639, 6.206, 10.125], [4.737, 2.256, 7.193], [7.14, 0.229, 10.841], [1.644, 3.34, 8.725], [6.424, 5.077, 6.119], [3.247, 9.248, 12.274], [2.944, 9.603, 13.787], [2.145, 1.734, 13.127], [8.504, 4.311, 12.354], [8.926, 6.031, 7.984], [8.643, 1.626, 8.921], [3.774, 10.405, 6.699], [4.497, 3.537, 11.808], [7.168, 4.948, 11.62], [4.245, 7.67, 7.931], [7.83, 5.786, 5.619], [5.425, 8.737, 10.012], [1.404, 4.589, 6.483], [8.905, 2.588, 19.762], [0.412, 9.171, 11.175], [8.938, 6.659, 6.474], [8.978, 0.225, 6.702], [0.596, 3.744, 12.46], [2.813, 1.052, 8.781], [8.836, 5.099, 19.719], [2.304, 2.271, 9.793], [1.114, 1.818, 10.79], [3.598, 6.304, 11.392], [6.031, 3.862, 11.306], [8.029, 9.513, 7.259], [1.665, 7.86, 15.963], [8.91, 2.116, 25.033], [3.662, 9.949, 23.932], [0.163, 8.51, 25.456], [5.411, 2.114, 25.034], [0.112, 3.719, 20.108], [8.91, 7.365, 25.032], [3.697, 10.205, 21.747], [1.912, 8.832, 23.64], [7.16, 9.952, 23.935], [1.911, 7.362, 25.029], [3.65, 2.226, 21.519], [0.158, 6.069, 25.399], [0.161, 4.698, 23.93], [8.883, 6.414, 21.321], [7.156, 6.072, 25.406], [1.912, 1.114, 21.292], [7.167, 2.249, 21.602], [7.162, 3.264, 25.459], [0.121, 10.226, 21.754], [5.411, 3.584, 23.644], [0.169, 2.23, 21.552], [7.162, 8.513, 25.46], [3.66, 8.51, 25.458], [7.159, 4.702, 23.933], [5.394, 4.993, 19.971], [7.156, 8.947, 20.028], [5.415, 1.072, 21.346], [7.18, 4.589, 15.472], [1.911, 3.582, 23.638], [3.659, 3.261, 25.458], [3.672, 8.938, 20.037], [7.156, 0.822, 25.408], [8.899, 0.862, 23.448], [2.062, 5.124, 19.728], [8.912, 10.366, 19.731], [0.163, 3.26, 25.457], [1.906, 0.858, 23.447], [1.91, 6.358, 21.348], [5.438, 7.828, 19.788], [3.621, 7.511, 21.5], [3.704, 3.738, 20.137], [3.972, 3.524, 18.07], [5.378, 10.347, 19.69], [7.147, 10.207, 21.709], [0.161, 9.948, 23.931], [8.91, 8.836, 23.644], [5.406, 0.861, 23.448], [0.158, 0.819, 25.401], [3.661, 4.699, 23.931], [1.908, 6.108, 23.446], [4.741, 10.316, 16.082], [1.857, 2.605, 19.73], [5.411, 7.362, 25.032], [5.405, 6.111, 23.446], [5.412, 6.418, 21.347], [7.213, 4.993, 21.79], [3.33, 1.016, 18.047], [3.661, 0.819, 25.403], [0.501, 1.156, 17.544], [5.412, 8.835, 23.644], [5.483, 2.456, 19.813], [8.898, 6.112, 23.447], [7.136, 3.741, 20.145], [8.904, 1.162, 21.328], [8.91, 3.586, 23.644], [1.911, 2.112, 25.031], [0.131, 8.954, 20.101], [3.66, 6.068, 25.402], [0.194, 9.038, 17.984], [7.156, 7.512, 21.568], [3.605, 4.982, 21.816], [3.883, 1.099, 14.261], [10.017, 6.39, 16.582], [-0.102, 7.592, 14.776], [8.706, 4.72, 17.234], [2.049, 10.016, 17.072], [0.163, 4.966, 21.717], [5.688, 6.442, 17.284], [9.674, 9.764, 15.26], [6.921, 3.834, 18.011], [9.048, 10.606, 17.371], [8.705, 10.136, 13.322], [9.883, 1.525, 12.974], [1.81, 7.679, 19.708], [6.661, 6.161, 12.55], [7.176, 9.239, 17.882], [5.495, 8.425, 16.688], [6.674, 8.764, 12.393], [2.638, 5.096, 16.562], [7.204, 0.86, 13.97], [5.585, 7.525, 14.611], [0.158, 7.49, 21.58], [2.095, 6.305, 10.885], [7.469, 1.316, 16.751], [3.81, 7.715, 12.142], [0.292, 4.219, 18.051], [2.304, 1.381, 15.715], [1.906, 2.807, 17.283], [5.419, 1.446, 17.711], [7.873, 2.82, 14.536], [9.412, 3.214, 15.768], [1.58, 6.461, 17.684], [8.159, 7.852, 14.151], [1.911, 10.193, 19.839], [3.521, 8.563, 17.931], [8.891, 7.824, 19.8], [5.091, 4.634, 16.462]]}, "run_times": ["melt and quench of 2 cells with the learned potential PET-MAD, 64 runs (180 atoms): 2,544 to 5,465 s each on 4 vCPUs (AMD EPYC, Intel Xeon).", "r²SCAN relaxation, 127 runs (180 atoms): 558 to 12,392 s each on 16 vCPUs (AMD EPYC, Intel Xeon).", "HSE06 single point, 4 runs (180 atoms): 775 to 987 s each on 16 vCPUs (AMD EPYC, Intel Xeon)."]}